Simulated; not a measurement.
{"formula": "BeSiN2", "space_group": "I-42d", "property": "point defect", "of": {"defect": "C on N's site"}, "method": {"name": "HSE06 supercell at one k-point, with the atoms held where r²SCAN left them after a search in PBEsol, and corrected for its size", "program": "VASP 6.6.1, with our DFT code for the band gap and the permittivities, and pydefect 0.10.1 for the correction"}, "notes": ["Charges from +3 to −1 were calculated, in a supercell of 96 atoms whose images lie 9.5 Å apart. There, at one mean-value k-point, away from Γ, VASP relaxed 15 defect structures with PBEsol, and then, with r²SCAN, the best at each charge that the defect held. A relaxation stops, often at its first step in the second functional, once it is predicted to gain under 4 meV more in the first or 8 meV in the second, and that gain is counted. One that runs out of steps may have up to 50 meV left. The size correction (after Kumagai and Oba) uses a static permittivity of 8.2 to 8.4 by axis.", "Only the nearest neighbours are listed, so longer bonds may be left out.", "The remaining notes are on the crystal's structure and ground state.", "The gap in r²SCAN is typically 20 to 30% too narrow, by our tests."], "caution": "Some of these results are doubtful; see the notes after them.", "structure": {"cell": {"a": 4.051, "c": 8.116}, "sites": [["Be", "4a", 0, 0, 0], ["Si", "4b", 0, 0, 0.5], ["N", "8d", 0.2558, 0.25, 0.125]], "relaxed_in": "r²SCAN", "starting_structure": "a calculated one from the Alexandria database"}, "values": {"host_band_gap_eV": 4.87, "stable_charges": [2, 1, 0, -1], "transition_levels": [{"charges": "+2/+1", "above_valence_band_eV": 0.47, "below_conduction_band_eV": 4.4}, {"charges": "+1/0", "above_valence_band_eV": 0.84, "below_conduction_band_eV": 4.03}, {"charges": "0/-1", "above_valence_band_eV": 2.12, "below_conduction_band_eV": 2.75}]}, "ground_state": {"method": "r²SCAN", "program": "our DFT code", "energy_above_hull_meV_per_atom": 0, "magnetic_order": "none"}, "notes_on_the_results": {"notes": ["VASP then ran HSE06 on five of the defect's structures and on the perfect cell, with the atoms held. Those are the states that were stable in r²SCAN or might become so, and the hybrid hasn't tested any other charge. The valence-band top is the perfect cell's highest level, moved by r²SCAN's step from its k-point to the true top, and the gap of 4.9 eV is HSE06's by our DFT code.", "As the Fermi level rises through the gap, the defect's charge goes from +2 to +1, then 0, then −1. (+2/+1) lies 0.47 eV above the valence-band top and 4.40 eV below the conduction-band bottom. (+1/0) lies 0.84 eV above the valence-band top and 4.03 eV below the conduction-band bottom. (0/−1) lies 2.12 eV above the valence-band top and 2.75 eV below the conduction-band bottom.", "Counting from the valence-band top, the study from r²SCAN's energies, in the same gap, has (+3/+2) at 0.02 eV; (+2/+1) at 0.41 eV; (+1/0) at 0.98 eV; (0/−1) at 2.30 eV.", "At a charge of −1, it has 2 Be at 1.75 Å and 2 Si at 1.75 Å, where N had 2 Si at 1.74 Å and 2 Be at 1.77 Å. At a charge of 0, with one unpaired electron and 52% of the atoms' spin on one C, it has 2 Si at 1.79 Å and 2 Be at 1.84 to 1.87 Å, where N had 2 Si at 1.74 Å and 2 Be at 1.77 Å. At a charge of +1, it has 1 Be at 1.74 Å and 2 Si at 1.82 Å, where N had 2 Si at 1.74 Å and 2 Be at 1.77 Å (of which 1 Be is now 2.36 Å away), and lies 0.3 Å off the site. At a charge of +2, with one unpaired electron and 53% of the atoms' spin on one C, it has 1 N at 1.57 Å and 2 Si at 1.75 to 1.85 Å, where N had 2 Si at 1.74 Å and 2 Be at 1.77 Å (of which 2 Be are now 1.99 to 2.76 Å away), and lies 0.7 Å off the site.", "HSE06 often makes so wide a gap too narrow, by a few tenths of an eV or, in the widest, by over 2 eV, so levels may lie further from one edge or both than is given, and one just inside the true gap may be missed.", "Another form of this crystal is 2 meV per atom lower, so this one may be unstable to a distortion that this supercell can't hold."], "on_the_method": {"known_error": "Only two deep acceptors' levels were checked, which were 0.06 and 0.13 eV deeper than measured."}}, "run_times": {"this_property": ["Our DFT code, r²SCAN single point (8 atoms, 128 k-points): 5 s on 4 vCPUs (Intel Xeon).", "Our DFT code, HSE06 single point with band energies (8 atoms, 75 k-points, bands at 1 k-point): 8 s on 16 vCPUs (Intel Xeon).", "Our DFT code, r²SCAN single point with band energies (8 atoms, 245 k-points, bands at 4 k-points): 5 s on 4 vCPUs (Intel Xeon).", "Our DFT code, r²SCAN DFPT Γ-point phonons, permittivity and Born charges with their ground state (8 atoms, 128 k-points, further k-points of its own for the field's response): 17 s on 4 vCPUs (AMD EPYC).", "pydefect, finite-size charge corrections, 20 runs: 2 to 4 s each on 4 vCPUs, summing to 51 s.", "Its runs, timed or not, include those on the perfect crystal, and the semilocal search for the defect's structures."]}}